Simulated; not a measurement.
{"formula": "C18H14BrNO2", "space_group": "P-1", "property": "electric field gradients and quadrupole couplings", "method": {"name": "r²SCAN+rVV10", "program": "dft", "known_error": "In our tests on 74 crystals, 83 quadrupole couplings of various elements lay typically 10% from the measured ones, and within 25% four times in five, though small ones can be far off."}, "notes": ["The gradients are for atoms at rest. Vzz is the tensor's principal value of largest size. A coupling is the size of eQVzz/h, for the isotope's tabulated quadrupole moment Q (Stone, IAEA, INDC(NDS)-0833, 2021). A site's number counts its element's sites in the structure's order.", "Our tests had no ²H, and no ¹⁴N in a molecule. Where water or a CH₃, NH₃ or NH₄ group turns, a measured coupling is an average, and can be far smaller.", "The remaining notes are on the crystal's structure and ground state.", "In a crystal of molecules, the gap in r²SCAN+rVV10 was typically 35 to 45% narrower than by G₀W₀ in our tests."], "caution": "Some of these results are doubtful; see the notes after them.", "structure": {"cell": {"a": 6.897, "b": 8.971, "c": 12.347, "alpha": 82.8, "beta": 76.68, "gamma": 76.01}, "sites": [["C", "2i", 0.0154, 0.41, 0.3502], ["C", "2i", 0.0219, 0.3344, 0.1672], ["C", "2i", 0.0873, 0.3048, 0.2691], ["C", "2i", 0.0914, 0.2292, 0.079], ["C", "2i", 0.1171, 0.5263, 0.8493], ["C", "2i", 0.1226, 0.4521, 0.668], ["C", "2i", 0.1882, 0.4203, 0.7686], ["C", "2i", 0.2018, 0.0838, 0.0867], ["C", "2i", 0.2285, 0.0089, 0.6534], ["C", "2i", 0.2271, 0.9911, 0.5437], ["C", "2i", 0.2665, 0.9852, -0.0035], ["C", "2i", 0.3199, 0.9071, 0.8334], ["C", "2i", 0.332, 0.6114, 0.1198], ["C", "2i", 0.3275, 0.8879, 0.718], ["C", "2i", 0.3247, 0.8509, 0.4992], ["C", "2i", 0.3628, 0.8327, 0.0009], ["C", "2i", 0.4275, 0.7489, 0.6705], ["C", "2i", 0.4261, 0.7298, 0.5612], ["H", "2i", 0.0682, 0.385, 0.4282], ["H", "2i", 0.047, 0.2723, -0.0001], ["H", "2i", 0.1689, 0.5009, 0.9276], ["H", "2i", 0.177, 0.3693, 0.6048], ["H", "2i", 0.15, 0.1159, 0.6909], ["H", "2i", 0.1485, 0.084, 0.4939], ["H", "2i", 0.1716, 0.6559, 0.1567], ["H", "2i", 0.1962, 0.1989, 0.2844], ["H", "2i", 0.2453, 0.0327, 0.1645], ["H", "2i", 0.2907, 0.312, 0.7856], ["H", "2i", 0.3454, 0.5414, 0.0513], ["H", "2i", 0.4115, 0.5437, 0.1822], ["H", "2i", 0.5011, 0.6213, 0.5252], ["H", "2i", 0.5048, 0.655, 0.7197], ["O", "2i", 0.3981, 0.7803, 0.8975], ["O", "2i", 0.4325, 0.7384, 0.0814], ["N", "2i", 0.2429, 0.0297, 0.8879], ["Br", "2i", 0.318, 0.8214, 0.3508]], "relaxed_in": "r²SCAN+rVV10", "starting_structure": "a measured one from the Crystallography Open Database"}, "values": {"sites": {"C1": {"Vzz_1e21_V_per_m2": 2.91, "asymmetry": 0.24}, "C2": {"Vzz_1e21_V_per_m2": 2.99, "asymmetry": 0.21}, "C3": {"Vzz_1e21_V_per_m2": 2.66, "asymmetry": 0.15}, "C4": {"Vzz_1e21_V_per_m2": 2.37, "asymmetry": 0.49}, "C5": {"Vzz_1e21_V_per_m2": 2.72, "asymmetry": 0.27}, "C6": {"Vzz_1e21_V_per_m2": 2.66, "asymmetry": 0.25}, "C7": {"Vzz_1e21_V_per_m2": 3.31, "asymmetry": 0.05}, "C8": {"Vzz_1e21_V_per_m2": 2.52, "asymmetry": 0.52}, "C9": {"Vzz_1e21_V_per_m2": 2.95, "asymmetry": 0.09}, "C10": {"Vzz_1e21_V_per_m2": 2.47, "asymmetry": 0.24}, "C11": {"Vzz_1e21_V_per_m2": -1.44, "asymmetry": 0.2}, "C12": {"Vzz_1e21_V_per_m2": -3.06, "asymmetry": 0.92}, "C13": {"Vzz_1e21_V_per_m2": 5.14, "asymmetry": 0.06}, "C14": {"Vzz_1e21_V_per_m2": 2.14, "asymmetry": 0.69}, "C15": {"Vzz_1e21_V_per_m2": -3.46, "asymmetry": 0.67}, "C16": {"Vzz_1e21_V_per_m2": 3.07, "asymmetry": 0.32}, "C17": {"Vzz_1e21_V_per_m2": 2.86, "asymmetry": 0.07}, "C18": {"Vzz_1e21_V_per_m2": 2.44, "asymmetry": 0.24}, "H1": {"Vzz_1e21_V_per_m2": 2.9, "asymmetry": 0.06, "isotope": "2H", "quadrupole_coupling_size_MHz": 0.201, "highest_NQR_line_MHz": 0.154}, "H2": {"Vzz_1e21_V_per_m2": 2.82, "asymmetry": 0.07, "isotope": "2H", "quadrupole_coupling_size_MHz": 0.195, "highest_NQR_line_MHz": 0.15}, "H3": {"Vzz_1e21_V_per_m2": 2.88, "asymmetry": 0.06, "isotope": "2H", "quadrupole_coupling_size_MHz": 0.199, "highest_NQR_line_MHz": 0.152}, "H4": {"Vzz_1e21_V_per_m2": 2.91, "asymmetry": 0.06, "isotope": "2H", "quadrupole_coupling_size_MHz": 0.201, "highest_NQR_line_MHz": 0.154}, "H5": {"Vzz_1e21_V_per_m2": 2.86, "asymmetry": 0.05, "isotope": "2H", "quadrupole_coupling_size_MHz": 0.198, "highest_NQR_line_MHz": 0.151}, "H6": {"Vzz_1e21_V_per_m2": 2.89, "asymmetry": 0.07, "isotope": "2H", "quadrupole_coupling_size_MHz": 0.2, "highest_NQR_line_MHz": 0.153}, "H7": {"Vzz_1e21_V_per_m2": 2.68, "asymmetry": 0.09, "isotope": "2H", "quadrupole_coupling_size_MHz": 0.185, "highest_NQR_line_MHz": 0.143}, "H8": {"Vzz_1e21_V_per_m2": 2.87, "asymmetry": 0.07, "isotope": "2H", "quadrupole_coupling_size_MHz": 0.198, "highest_NQR_line_MHz": 0.152}, "H9": {"Vzz_1e21_V_per_m2": 2.84, "asymmetry": 0.07, "isotope": "2H", "quadrupole_coupling_size_MHz": 0.196, "highest_NQR_line_MHz": 0.151}, "H10": {"Vzz_1e21_V_per_m2": 2.82, "asymmetry": 0.06, "isotope": "2H", "quadrupole_coupling_size_MHz": 0.195, "highest_NQR_line_MHz": 0.149}, "H11": {"Vzz_1e21_V_per_m2": 2.75, "asymmetry": 0.08, "isotope": "2H", "quadrupole_coupling_size_MHz": 0.19, "highest_NQR_line_MHz": 0.146}, "H12": {"Vzz_1e21_V_per_m2": 2.84, "asymmetry": 0.09, "isotope": "2H", "quadrupole_coupling_size_MHz": 0.196, "highest_NQR_line_MHz": 0.151}, "H13": {"Vzz_1e21_V_per_m2": 2.92, "asymmetry": 0.06, "isotope": "2H", "quadrupole_coupling_size_MHz": 0.202, "highest_NQR_line_MHz": 0.154}, "H14": {"Vzz_1e21_V_per_m2": 2.95, "asymmetry": 0.07, "isotope": "2H", "quadrupole_coupling_size_MHz": 0.204, "highest_NQR_line_MHz": 0.156}, "O1": {"Vzz_1e21_V_per_m2": 12.9, "asymmetry": 0.21, "isotope": "17O", "quadrupole_coupling_size_MHz": 7.97, "highest_NQR_line_MHz": 2.37}, "O2": {"Vzz_1e21_V_per_m2": -18.2, "asymmetry": 0.98, "isotope": "17O", "quadrupole_coupling_size_MHz": 11.2, "highest_NQR_line_MHz": 2.98}, "N": {"Vzz_1e21_V_per_m2": -7.95, "asymmetry": 0.06, "isotope": "14N", "quadrupole_coupling_size_MHz": 3.93, "highest_NQR_line_MHz": 3.01}, "Br": {"Vzz_1e21_V_per_m2": 73.0, "asymmetry": 0.1, "Vzz_axis": "towards a neighbouring C", "isotope": "79Br", "quadrupole_coupling_size_MHz": 545, "highest_NQR_line_MHz": 273}}}, "ground_state": {"method": "r²SCAN+rVV10", "program": "dft", "energy_above_hull_meV_per_atom": 271, "magnetic_order": "none"}, "notes_on_the_results": {"notes": ["By Löwdin's projections, Br's p orbital along the axis of Vzz holds 1.20 electrons, and the two across it 1.94 each on average. These counts move charge from anions to cations, so they compare only between sites with like neighbours, and to about 0.03 electron. In our tests such counts followed large changes of a gradient, but not always those of about 10%.", "Where the asymmetry is near 1, Vzz's sign and axis say little.", "The remaining notes are on the crystal's structure and ground state.", "Its volume ends 5% smaller than in the measured structure from which it began. The calculation leaves out thermal and zero-point expansion."]}, "run_times": {"this_property": ["r²SCAN+rVV10 single point with electric field gradients (72 atoms, 72 k-points): 48 s on 16 vCPUs (Intel Xeon).", "r²SCAN+rVV10 single point (72 atoms, 72 k-points): 80 s on 16 vCPUs (Intel Xeon).", "Together these used 34 vCPU-minutes."]}}